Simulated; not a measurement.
{"series": "Sr on Si's site in different crystals", "what_changes": "the host, in order of its band gap", "about": "These values are gathered from the members' own records, and the series may have further members that aren't given here. A pair of members is compared in the methods that have both. The methods disagree on it if two put it in opposite orders, each by more than any stated margin, and it's otherwise too close to tell if one is within that margin. Signs are counted likewise. A percentage is null where the mean size is within the margin. Agreement between methods doesn't show that they're right.", "quantities": [{"quantity": "the donor level, at which it stops being positive, in eV below the conduction-band bottom", "methods_and_checks": ["Each member is one guest atom in a supercell at one k-point, corrected for the cell's size, and usually by a larger cell in r²SCAN, which in narrow gaps has four. With VASP its structures were searched for in PBEsol and relaxed in r²SCAN, with rVV10 where that is named. The hybrids HSE06 and DD-RSH-CAM, in our DFT code, start mainly from those and from each other's, and r²SCAN's levels are set against HSE06's band edges, so the three aren't independent. Spin–orbit coupling is left out. Where an element has several sites, members may be on different ones. A value that isn't settled is left out, and the members' own records have further doubts. On 104 measured levels r²SCAN was 14% of the gap off on average, which passed our mark. It missed on 3d metals on a site and in Ge. On 105 measured levels HSE06 was 13% of the gap off on average, which passed our mark. It missed on 3d metals on a site, on interstitials and in Ge. On 98 measured levels DD-RSH-CAM was 16% of the gap off on average, which passed our mark. It missed on 3d metals on a site, on interstitials, in Ge, on single acceptors, on interstitial hydrogen and on 3d metals. The tests of the method as it's run here weren't blind: the calculation, and our rules for which values count, were refined after results on those cases had been seen, though nothing was fitted to them. In earlier blind tests against measurement, all three passed our mark on hydrogen and missed it on single donors, and r²SCAN passed it on 3d metals and missed it on single acceptors. A level in the gap is never negative, so the tally of signs says nothing here."], "members": [{"member": "GeSi3 (P-4m2)", "note": "None is counted, though there may be one, in r²SCAN. It isn't settled in DD-RSH-CAM.", "HSE06": 0.67}, {"member": "GeSi (F-43m)", "r²SCAN": 0.82, "HSE06": 0.86, "DD-RSH-CAM": 0.8}, {"member": "Si (Fd-3m)", "r²SCAN": 0.57, "HSE06": 0.65, "DD-RSH-CAM": 0.62}, {"member": "SiC (F-43m)", "r²SCAN": 1.07, "HSE06": 1.34, "DD-RSH-CAM": 1.37}, {"member": "SiC (P6_3mc)", "r²SCAN": 2.14, "HSE06": 2.35, "DD-RSH-CAM": 2.37}, {"member": "Si2CN4 (Aea2)", "note": "It is (+2/0) in DD-RSH-CAM. It isn't settled in r²SCAN and HSE06.", "DD-RSH-CAM": 5.82}, {"member": "ZrSiO4 (I4_1/amd)", "note": "None is counted, though there may be one, in r²SCAN. It isn't settled in HSE06 and DD-RSH-CAM."}, {"member": "Si3N4 (P31c)", "note": "It isn't settled in r²SCAN and HSE06.", "DD-RSH-CAM": 6.03}, {"member": "Si2ON2 (Cmc2_1)", "note": "It is (+2/0) in HSE06. It isn't settled in r²SCAN. In HSE06 and DD-RSH-CAM a state came from a start with a further trapped hole, which r²SCAN wasn't given.", "HSE06": 5.49, "DD-RSH-CAM": 5.94}], "agreement": {"margin": 0.05, "all methods": {"on_each_member's_sign": {"agree": 5, "disagree": 0}, "on_each_pair's_order": {"agree": 10, "disagree": 0}}, "HSE06 against DD-RSH-CAM": {"on_each_member's_sign": {"agree": 5, "disagree": 0}, "on_each_pair's_order": {"agree": 10, "disagree": 0}, "mean_difference": -0.082, "mean_absolute_difference_as_percent_of_the_mean_size": 5.3, "mean_absolute_difference_in_changes_between_members_as_percent_of_their_mean_size": 8.8}, "r²SCAN against DD-RSH-CAM": {"on_each_member's_sign": {"agree": 4, "disagree": 0}, "on_each_pair's_order": {"agree": 6, "disagree": 0}, "mean_difference": -0.14, "mean_absolute_difference_as_percent_of_the_mean_size": 11.6, "mean_absolute_difference_in_changes_between_members_as_percent_of_their_mean_size": 19.6}}}, {"quantity": "the acceptor level, at which it turns negative, in eV above the valence-band top", "methods_and_checks": ["Each member is one guest atom in a supercell at one k-point, corrected for the cell's size, and usually by a larger cell in r²SCAN, which in narrow gaps has four. With VASP its structures were searched for in PBEsol and relaxed in r²SCAN, with rVV10 where that is named. The hybrids HSE06 and DD-RSH-CAM, in our DFT code, start mainly from those and from each other's, and r²SCAN's levels are set against HSE06's band edges, so the three aren't independent. Spin–orbit coupling is left out. Where an element has several sites, members may be on different ones. A value that isn't settled is left out, and the members' own records have further doubts. On 104 measured levels r²SCAN was 14% of the gap off on average, which passed our mark. It missed on 3d metals on a site and in Ge. On 105 measured levels HSE06 was 13% of the gap off on average, which passed our mark. It missed on 3d metals on a site, on interstitials and in Ge. On 98 measured levels DD-RSH-CAM was 16% of the gap off on average, which passed our mark. It missed on 3d metals on a site, on interstitials, in Ge, on single acceptors, on interstitial hydrogen and on 3d metals. The tests of the method as it's run here weren't blind: the calculation, and our rules for which values count, were refined after results on those cases had been seen, though nothing was fitted to them. In earlier blind tests against measurement, all three passed our mark on hydrogen and missed it on single donors, and r²SCAN passed it on 3d metals and missed it on single acceptors. A level in the gap is never negative, so the tally of signs says nothing here."], "members": [{"member": "GeSi3 (P-4m2)", "r²SCAN": 0.7, "HSE06": 0.63, "DD-RSH-CAM": 0.63}, {"member": "GeSi (F-43m)", "r²SCAN": 0.66, "HSE06": 0.63, "DD-RSH-CAM": 0.59}, {"member": "Si (Fd-3m)", "r²SCAN": 0.81, "HSE06": 0.76, "DD-RSH-CAM": 0.72}, {"member": "SiC (F-43m)", "r²SCAN": 1.69, "HSE06": 1.59, "DD-RSH-CAM": 1.78}, {"member": "SiC (P6_3mc)", "r²SCAN": 1.44, "HSE06": 1.17, "DD-RSH-CAM": 1.36}, {"member": "Si2CN4 (Aea2)", "note": "It isn't settled in r²SCAN.", "HSE06": 1.14, "DD-RSH-CAM": 2.14}, {"member": "Si3N4 (P6_3/m)", "note": "It isn't settled in r²SCAN. In HSE06 and DD-RSH-CAM a state came from a start with a further trapped hole, which r²SCAN wasn't given.", "HSE06": 1.09, "DD-RSH-CAM": 1.86}, {"member": "ZrSiO4 (I4_1/amd)", "note": "It is (0/−2) in HSE06 and DD-RSH-CAM. It isn't settled in r²SCAN.", "HSE06": 2.52, "DD-RSH-CAM": 3.58}, {"member": "Si3N4 (P31c)", "note": "It isn't settled in r²SCAN.", "HSE06": 2.73, "DD-RSH-CAM": 3.37}, {"member": "Si2ON2 (Cmc2_1)", "note": "It isn't settled in r²SCAN. In HSE06 and DD-RSH-CAM a state came from a start with a further trapped hole, which r²SCAN wasn't given.", "HSE06": 1.74, "DD-RSH-CAM": 2.94}], "agreement": {"margin": 0.05, "all methods": {"on_each_member's_sign": {"agree": 10, "disagree": 0}, "on_each_pair's_order": {"agree": 38, "disagree": 4, "too_close_to_tell": 3}}, "DD-RSH-CAM against HSE06": {"on_each_member's_sign": {"agree": 10, "disagree": 0}, "on_each_pair's_order": {"agree": 38, "disagree": 4, "too_close_to_tell": 3}, "mean_difference": 0.497, "mean_absolute_difference_as_percent_of_the_mean_size": 36.6, "mean_absolute_difference_in_changes_between_members_as_percent_of_their_mean_size": 67.6}, "r²SCAN against HSE06": {"on_each_member's_sign": {"agree": 5, "disagree": 0}, "on_each_pair's_order": {"agree": 9, "disagree": 0, "too_close_to_tell": 1}, "mean_difference": 0.104, "mean_absolute_difference_as_percent_of_the_mean_size": 10.9, "mean_absolute_difference_in_changes_between_members_as_percent_of_their_mean_size": 21.5}}}, {"quantity": "formation energy from the elements at 0 K, with the Fermi level in mid-gap, in eV", "methods_and_checks": ["The guest comes from its element at 0 K, and any atom that it replaces returns to its own, so no compound limits their chemical potentials. The Fermi level is in the middle of HSE06's gap, and each method has its own lowest charge there. The elements have r²SCAN's structures and magnetic orders in each method, but for weak moments and moves worth under 0.05 eV, and any change that r²SCAN found in a larger supercell is added in each. Unless it's noted otherwise, the r²SCAN and rev-vdW-DF2 values are VASP's, shifted by our DFT code's difference from it on single points in r²SCAN. The HSE06 value comes from the same code and supercells as its levels, with no dispersion forces. The rev-vdW-DF2 value comes from single points in VASP on r²SCAN's structures and spins, at each charge within 0.5 eV of the lowest in r²SCAN. HSE06's and rev-vdW-DF2's formation energies haven't been checked against measurements."], "members": [{"member": "GeSi3 (P-4m2)", "r²SCAN": 2.92, "HSE06": 3.17, "rev-vdW-DF2": 2.5}, {"member": "GeSi (F-43m)", "r²SCAN": 2.54, "HSE06": 2.83, "rev-vdW-DF2": 2.06}, {"member": "Si (Fd-3m)", "note": "The charge in mid-gap is +1 in r²SCAN, 0 in HSE06, 0 in rev-vdW-DF2.", "r²SCAN": 3.35, "HSE06": 3.57, "rev-vdW-DF2": 2.93}, {"member": "SiC (F-43m)", "note": "The charge in mid-gap is +1 in r²SCAN, 0 in HSE06, 0 in rev-vdW-DF2.", "r²SCAN": 7.78, "HSE06": 8.11, "rev-vdW-DF2": 7.65}, {"member": "SiC (P6_3mc)", "r²SCAN": 7.29, "HSE06": 7.49, "rev-vdW-DF2": 7.03}, {"member": "Si2CN4 (Aea2)", "r²SCAN": 2.2, "rev-vdW-DF2": 1.75}, {"member": "Si3N4 (P6_3/m)", "note": "In HSE06 and DD-RSH-CAM a state came from a start with a further trapped hole, which r²SCAN wasn't given.", "r²SCAN": 4.58, "rev-vdW-DF2": 4.13}, {"member": "ZrSiO4 (I4_1/amd)", "r²SCAN": 6.91, "rev-vdW-DF2": 6.44}, {"member": "Si3N4 (P31c)", "r²SCAN": 4.07}, {"member": "Si2ON2 (Cmc2_1)", "note": "In HSE06 and DD-RSH-CAM a state came from a start with a further trapped hole, which r²SCAN wasn't given.", "HSE06": 5.16}], "agreement": {"margin": 0.1, "all methods": {"on_each_member's_sign": {"agree": 8, "disagree": 0}, "on_each_pair's_order": {"agree": 28, "disagree": 0}}, "rev-vdW-DF2 against r²SCAN": {"on_each_member's_sign": {"agree": 8, "disagree": 0}, "on_each_pair's_order": {"agree": 28, "disagree": 0}, "mean_difference": -0.385, "mean_absolute_difference_as_percent_of_the_mean_size": 8.2, "mean_absolute_difference_in_changes_between_members_as_percent_of_their_mean_size": 4.8}, "HSE06 against r²SCAN": {"on_each_member's_sign": {"agree": 5, "disagree": 0}, "on_each_pair's_order": {"agree": 10, "disagree": 0}, "mean_difference": 0.258, "mean_absolute_difference_as_percent_of_the_mean_size": 5.4, "mean_absolute_difference_in_changes_between_members_as_percent_of_their_mean_size": 2.2}}}]}